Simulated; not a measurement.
{"formula": "CeTe3", "space_group": "Cmcm", "property": "sound speeds, the Debye temperature, and rough estimates of the thermal conductivity", "method": {"name": "Christoffel's equation for sound, starting from the crystal as relaxed in r²SCAN+D3", "program": "dft", "in_general": "The elastic constants, from strained cells in the ground state's own method, give the speeds and the Debye temperature. Cahill's model gives the conductivity of a glass, and Slack's formula a rough one for the crystal, with no scattering calculated and the anharmonicity guessed from Poisson's ratio. In our test on 51 measured crystals, with r²SCAN's elastic constants, Slack's was typically off by a factor of 2.6, either way. The ground state's own program gives the stresses. Our own scripts fit the elastic constants to them, and apply the published formulas.", "caveats": ["The ground state's runs didn't search the filling of the open d or f shell, so a state of lower energy, perhaps with a gap, may have been missed."]}, "structure": {"cell": {"a": 4.39, "b": 26.1, "c": 4.385}, "sites": [["Ce", "4c", 0, 0.1692, 0.25], ["Te", "4c", 0, 0.2957, 0.25], ["Te", "4c", 0, 0.5718, 0.25], ["Te", "4c", 0, 0.9284, 0.25]], "relaxed_in": "r²SCAN+D3", "starting_structure": "a calculated one from the Materials Project"}, "values": {"longitudinal_sound_speed_of_a_polycrystal_in_km/s": null, "shear_sound_speed_of_a_polycrystal_in_km/s": null, "Debye_mean_of_the_sound_speeds_in_km/s": null, "highest_sound_speed_in_any_direction_in_km/s": null, "lowest_sound_speed_in_any_direction_in_km/s": null, "acoustic_impedance_of_a_polycrystal_in_MRayl": null, "Debye_temperature_from_the_elastic_constants_in_K": null, "least_lattice_thermal_conductivity_at_300_K_by_Cahill's_model_in_W/(m_K)": null, "lattice_thermal_conductivity_at_300_K_by_Slack's_formula_in_W/(m_K)": null}, "notes_on_the_results": {"notes": ["Sound, from the elastic constants by the DFT code's r²SCAN+D3: not settled. A strained cell lies 4.5 meV per atom higher than it would if its stress were linear in the strain, so the stresses give no reliable elastic constants. That can happen where a strain lets an open shell's orbitals or spins settle into another state, or where the crystal is near an instability."]}, "run_times": {"this_calculation": ["r²SCAN+D3 relaxation in a fixed cell for the elastic constants, 13 runs (16 atoms, 256 k-points, spin-polarised): from 7.5 min (5 steps) to 21 min (4 steps) on 16 vCPUs (AMD EPYC), summing to 3.0 h.", "r²SCAN+D3 relaxation in a fixed cell for the elastic constants, with its SCF unconverged, 5 runs (16 atoms, 256 k-points, spin-polarised): 10 to 33 min each on 16 vCPUs, summing to 2.1 h.", "r²SCAN+D3 single point for the elastic constants (16 atoms, 256 k-points, spin-polarised): 2.6 min on 16 vCPUs (AMD EPYC).", "Together these used 82 vCPU-hours."]}}